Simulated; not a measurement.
{"formula": "LaSb3Te6", "space_group": "P2_1/m", "property": "point defect", "of": {"defect": "Te vacancy", "site": ["Te", "2e", 0.1286, 0.25, 0.476]}, "method": {"name": "DD-RSH-CAM supercell at one k-point, with the atoms held where r²SCAN+rVV10 left them after a search in PBEsol, and corrected for its size", "program": "VASP 6.6.1, with our DFT code for the band gap and the permittivities, and pydefect 0.10.1 for the correction", "known_error": "Seven anion vacancies' levels were 0.2 eV from measured ones on average."}, "notes": ["The remaining notes are on the crystal's structure and ground state.", "Without spin–orbit coupling, a narrow gap in r²SCAN+rVV10 of a compound of Sb, Te, Hg or Tl can be too wide as well as too narrow.", "With spin–orbit coupling a gap in r²SCAN+rVV10 is usually too narrow, so it needn't be nearer the real one than the gap without."], "caution": "Some of these results are doubtful; see the notes after them.", "values": {"host_band_gap_eV": 0.75, "stable_charges": [2, 0], "further_charges_may_be_stable": true, "transition_levels": [{"charges": "+2/0", "above_valence_band_eV": 0.38, "below_conduction_band_eV": 0.37}]}, "structure": {"cell": {"a": 13.04, "b": 4.298, "c": 13.028, "beta": 109.71}, "sites": [["La", "2e", 0.1941, 0.25, 0.0425], ["Sb", "2e", 0.3466, 0.25, 0.4537], ["Sb", "2e", 0.6073, 0.25, 0.1432], ["Sb", "2e", 0.9508, 0.25, 0.6917], ["Te", "2e", 0.1286, 0.25, 0.476], ["Te", "2e", 0.2346, 0.25, 0.798], ["Te", "2e", 0.5659, 0.25, 0.3867], ["Te", "2e", 0.6013, 0.25, 0.9208], ["Te", "2e", 0.756, 0.25, 0.7456], ["Te", "2e", 0.9743, 0.25, 0.1141]], "relaxed_in": "r²SCAN+rVV10", "starting_structure": "a guess, made by putting other elements into a known structure and scaling its cell"}, "ground_state": {"method": "r²SCAN+rVV10", "program": "our DFT code", "energy_above_hull_meV_per_atom": 33, "magnetic_order": "none"}, "notes_on_the_results": {"notes": ["Charges from +2 to 0 were calculated, in a supercell of 60 atoms whose images lie 12.9 Å apart. There, at one mean-value k-point, away from Γ, VASP relaxed nine defect structures with PBEsol, and then, with r²SCAN+rVV10, the best at each charge that the defect held. A relaxation stops, often at its first step in the second functional, once it is predicted to gain under 4 meV more in the first or 8 meV in the second, and that gain is counted. One that runs out of steps may have up to 50 meV left. The size correction (after Kumagai and Oba) uses a static permittivity of 23 to 55 by axis. Of three sites it is on the one that is lowest at a charge of +2, by 0.76 and 0.93 eV in PBEsol. Its other charges were started only there, and on another site its levels may differ. Of the six sites that Te has, only three were calculated.", "VASP then ran DD-RSH-CAM on three of the defect's structures and on the perfect cell, with the atoms held. Those are the states that were stable in r²SCAN or might become so, and the hybrid hasn't tested any other charge. The valence-band top is the perfect cell's highest level, moved by r²SCAN's step from its k-point to the true top, and the gap of 0.7 eV is DD-RSH-CAM's by our DFT code. These values leave out spin–orbit coupling, which narrows the ground state's gap by 0.18 eV. DD-RSH-CAM's share of exact exchange falls from 100% at short range to 6% at long range, which is the inverse of the crystal's electronic permittivity, and is half way between at 0.4 Å.", "As the Fermi level rises through the gap, the defect's charge seems to go from +2 to 0. (+2/0) lies 0.38 eV above the valence-band top and 0.37 eV below the conduction-band bottom. It takes more than one electron at once (negative U), and there the charge +1 lies 0.25 eV higher. No negative state was found to be stable in the gap.", "Counting from the valence-band top, the study from r²SCAN+rVV10's energies, in HSE06's gap of 0.8 eV, has (+2/0) at 0.28 eV. That puts (+2/0) 0.55 eV below HSE06's conduction-band bottom.", "At a charge of +2, its 3 nearest Sb (at first 2.95 to 2.99 Å away) move about 0.3 Å outwards. At a charge of 0, its 3 nearest Sb (at first 2.95 to 2.99 Å away) move by up to 0.4 Å outwards and 0.8 Å inwards.", "No run was made at a negative charge, since the search stops where PBEsol shows no level of the defect's own for more electrons, so such a state isn't ruled out. Not every starting structure settled in the search for a distortion that traps an electron at a charge of +2, so a lower state at a charge of +1 may have been missed.", "The study in r²SCAN has these doubts, which the hybrid hasn't tested. With the Fermi level at the conduction-band bottom, Sb on Te's site and a distant vacancy of Sb together cost 2.2 eV less, so there this vacancy may turn into such a pair. A separate search, for the crystal's doping limits, found this defect lower, with a formation energy at the valence-band top of 2.04 eV at a charge of −2, though perhaps on another site. So a stable charge or a level may be missing or wrong here.", "The remaining notes are on the crystal's structure and ground state.", "The ground state's band edges weren't searched for again with spin–orbit coupling, so its gap with that may be too wide."]}, "run_times": {"this_property": ["Our DFT code, r²SCAN DFPT permittivity and Born charges with their ground state (20 atoms, 56 k-points, 312-point k-mesh for the density and further k-points of its own for the field's response): 11 min on 32 vCPUs (Intel Xeon).", "Our DFT code, RPA@r²SCAN dielectric matrix at one q-point with its ground state (20 atoms, 2 k-points, 2,868 empty bands, 100 eV screening cutoff): 4.7 min on 16 vCPUs (Intel Xeon).", "Our DFT code, DD-RSH-CAM single point (20 atoms, 18 k-points): 4.9 min on 32 vCPUs (Intel Xeon).", "Our DFT code, DD-RSH-CAM's screened stand-in single point with band energies (20 atoms, 18 k-points, bands at 3 k-points): 3.5 min on 32 vCPUs (AMD EPYC).", "Our DFT code, r²SCAN single point (20 atoms, 18 k-points): 24 s on 4 vCPUs (AMD EPYC).", "Our DFT code, r²SCAN single point (20 atoms, 56 k-points): 14 s on 16 vCPUs (AMD EPYC).", "Our DFT code, r²SCAN single point with band energies, 5 runs (20 atoms): from 13 s (36 k-points, bands at 4 k-points) to 44 s (40 k-points, bands at 86 k-points) on 16 vCPUs, summing to 2.1 min.", "Our DFT code, HSE06 single point with band energies (20 atoms, 18 k-points, bands at 3 k-points): 3.8 min on 32 vCPUs (Intel Xeon).", "Our DFT code, r²SCAN DFPT Γ-point phonons, permittivity and Born charges with their ground state (20 atoms, 56 k-points, 312-point k-mesh for the density and further k-points of its own for the field's response): 5.5 min on 32 vCPUs (AMD EPYC).", "pydefect, finite-size charge corrections, 10 runs: 2 to 3 s each on 4 vCPUs (AMD EPYC), summing to 29 s.", "Its runs, timed or not, include those on the perfect crystal, and the semilocal search for the defect's structures."]}}